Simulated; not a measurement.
{"material": "amorphous Sn₀.₉Mg₀.₁O₁.₉ on GaN", "family": "amorphous insulators on GaN and silicon carbide", "design": {"channel": "GaN", "host": "Sn", "guest": "Mg", "share": 0.1, "nitrogen": 0}, "what": "one periodic stack of amorphous Sn₀.₉Mg₀.₁O₁.₉ and GaN(0001), with two interfaces", "formula": "Ga120Mg4Sn36H18N120O85", "method": "Quenched from the melt with the learned potential PET-MAD, and partly relaxed in r²SCAN with the channel's inner planes held. The barriers use this stack's line-up, HSE06 edges for the channel, and dielectric-dependent PBE0 edges for the vibrating glass. The channel is two mirrored halves, whose backs are capped with hydrogen and face each other across a gap.", "check_against_measurements": {"summary": "Barriers for holes were compared with 18 photoemission values from three groups, mostly of simple oxides on GaN. A change of insulator within one group's values was 0.63 eV off, against 1.03 eV for predicting no change, but among the metal oxides alone it was hardly better than predicting no change. Barriers for electrons failed the same check (1.6 eV off, no better than no change), and oxynitrides, the interface's own dipole and the other properties are unchecked.", "properties": {"barrier for holes": {"bar": "missed, with an error in a change of 0.63 eV, where 0.5 was allowed and predicting no change gives 1.03", "least_change_taken_as_resolved": "0.65 eV"}}, "failed": {"barrier for electrons": "an error in a change of 1.63 eV, against a bar of 0.50 and 1.60 for predicting no change"}}, "known_limit": "Against 12 measured cases on GaN and SiC, ten of this method's conduction edges were within about 0.8 eV, as often high as low. MgO's was about 3 eV too low, and that of an oxide of Al and Ti 1.5 eV too high. So a change in the barrier for electrons between insulators was no better than predicting none.", "caveats": ["By our own rule, a cell is partly crystallised if its cations' strongest Bragg peak is over half a perfect crystal's. Glassy ones have 0.15 to 0.4 of it, and some lie between.", "The hybrid's gaps of these glasses can miss those of real films by about 2 eV either way. Silica's is 9.9 eV against a measured 8.9 (Afanas'ev and Stesmans, 2000), and MgO's barriers on GaN are 2.3 eV for holes and 0.1 for electrons, against a measured 1.2 and 2.8 (Supardan and colleagues, 2019)."], "quench_ps": 13.8, "partly_crystallised": false, "strongest_bragg_peak_of_the_cations": 0.314, "barriers_ev": {"electrons": -0.822, "holes": 0.838}, "r2scan_gap_at_one_k_point_ev": 1.484, "largest_force_left_ev_angstrom": 0.067, "structure_from_learned_potential": {"lattice_angstrom": [[9.567, 5.524, 0.0], [-9.567, 5.524, 0.0], [0.0, 0.0, 46.509]], "sites_fractional": [["Ga", 0.0, 0.498, 0.6006], ["Ga", 0.1736, 0.8401, 0.6024], ["Ga", 0.9994, 0.9958, 0.6024], ["Ga", 0.1697, 0.3301, 0.6024], ["Ga", 0.3327, 0.6644, 0.6015], ["Ga", 0.3393, 0.1699, 0.6038], ["Ga", 0.5015, 0.5023, 0.6059], ["Ga", 0.6663, 0.8347, 0.6056], ["Ga", 0.5064, 0.0056, 0.602], ["Ga", 0.6673, 0.3354, 0.6016], ["Ga", 0.8432, 0.6686, 0.6057], ["Ga", 0.8406, 0.167, 0.603], ["N", 0.1673, 0.669, 0.5894], ["N", 0.3402, 0.0046, 0.5886], ["N", 0.1682, 0.1629, 0.5896], ["N", 0.3356, 0.4985, 0.5891], ["N", 0.5001, 0.8337, 0.5895], ["N", 0.5018, 0.3385, 0.589], ["N", 0.6729, 0.6692, 0.5924], ["N", 0.8322, 0.9962, 0.5892], ["N", 0.675, 0.1712, 0.5892], ["N", 0.8354, 0.5024, 0.5888], ["N", 0.0034, 0.8323, 0.5892], ["N", 0.0042, 0.3323, 0.5883], ["Ga", 0.167, 0.6675, 0.5472], ["Ga", 0.3344, 0.0011, 0.5472], ["Ga", 0.1671, 0.166, 0.5477], ["Ga", 0.3341, 0.4993, 0.5475], ["Ga", 0.5006, 0.8336, 0.5476], ["Ga", 0.4997, 0.3344, 0.5476], ["Ga", 0.6676, 0.6669, 0.5491], ["Ga", 0.8327, 0.9989, 0.5476], ["Ga", 0.6682, 0.1676, 0.5473], ["Ga", 0.8333, 0.501, 0.5473], ["Ga", 0.9998, 0.8326, 0.5475], ["Ga", 0.0003, 0.3325, 0.547], ["N", 0.0, 0.5, 0.5337], ["N", 0.1667, 0.8333, 0.5337], ["N", 0.0, 0.0, 0.5337], ["N", 0.1667, 0.3333, 0.5337], ["N", 0.3333, 0.6667, 0.5337], ["N", 0.3333, 0.1667, 0.5337], ["N", 0.5, 0.5, 0.5337], ["N", 0.6667, 0.8333, 0.5337], ["N", 0.5, 0.0, 0.5337], ["N", 0.6667, 0.3333, 0.5337], ["N", 0.8333, 0.6667, 0.5337], ["N", 0.8333, 0.1667, 0.5337], ["Ga", 0.0, 0.5, 0.4916], ["Ga", 0.1667, 0.8333, 0.4916], ["Ga", 0.0, 0.0, 0.4916], ["Ga", 0.1667, 0.3333, 0.4916], ["Ga", 0.3333, 0.6667, 0.4916], ["Ga", 0.3333, 0.1667, 0.4916], ["Ga", 0.5, 0.5, 0.4916], ["Ga", 0.6667, 0.8333, 0.4916], ["Ga", 0.5, 0.0, 0.4916], ["Ga", 0.6667, 0.3333, 0.4916], ["Ga", 0.8333, 0.6667, 0.4916], ["Ga", 0.8333, 0.1667, 0.4916], ["N", 0.1667, 0.6667, 0.4778], ["N", 0.3333, 1.0, 0.4778], ["N", 0.1667, 0.1667, 0.4778], ["N", 0.3333, 0.5, 0.4778], ["N", 0.5, 0.8333, 0.4778], ["N", 0.5, 0.3333, 0.4778], ["N", 0.6667, 0.6667, 0.4778], ["N", 0.8333, 1.0, 0.4778], ["N", 0.6667, 0.1667, 0.4778], ["N", 0.8333, 0.5, 0.4778], ["N", 0.0, 0.8333, 0.4778], ["N", 1.0, 0.3333, 0.4778], ["Ga", 0.1667, 0.6667, 0.4357], ["Ga", 0.3333, 1.0, 0.4357], ["Ga", 0.1667, 0.1667, 0.4357], ["Ga", 0.3333, 0.5, 0.4357], ["Ga", 0.5, 0.8333, 0.4357], ["Ga", 0.5, 0.3333, 0.4357], ["Ga", 0.6667, 0.6667, 0.4357], ["Ga", 0.8333, 1.0, 0.4357], ["Ga", 0.6667, 0.1667, 0.4357], ["Ga", 0.8333, 0.5, 0.4357], ["Ga", 0.0, 0.8333, 0.4357], ["Ga", 1.0, 0.3333, 0.4357], ["N", 0.0, 0.5, 0.422], ["N", 0.1667, 0.8333, 0.422], ["N", 0.0, 0.0, 0.422], ["N", 0.1667, 0.3333, 0.422], ["N", 0.3333, 0.6667, 0.422], ["N", 0.3333, 0.1667, 0.422], ["N", 0.5, 0.5, 0.422], ["N", 0.6667, 0.8333, 0.422], ["N", 0.5, 0.0, 0.422], ["N", 0.6667, 0.3333, 0.422], ["N", 0.8333, 0.6667, 0.422], ["N", 0.8333, 0.1667, 0.422], ["Ga", 0.0, 0.5, 0.3799], ["Ga", 0.1667, 0.8333, 0.3799], ["Ga", 0.0, 0.0, 0.3799], ["Ga", 0.1667, 0.3333, 0.3799], ["Ga", 0.3333, 0.6667, 0.3799], ["Ga", 0.3333, 0.1667, 0.3799], ["Ga", 0.5, 0.5, 0.3799], ["Ga", 0.6667, 0.8333, 0.3799], ["Ga", 0.5, 0.0, 0.3799], ["Ga", 0.6667, 0.3333, 0.3799], ["Ga", 0.8333, 0.6667, 0.3799], ["Ga", 0.8333, 0.1667, 0.3799], ["N", 0.1667, 0.6667, 0.3661], ["N", 0.3333, 1.0, 0.3661], ["N", 0.1667, 0.1667, 0.3661], ["N", 0.3333, 0.5, 0.3661], ["N", 0.5, 0.8333, 0.3661], ["N", 0.5, 0.3333, 0.3661], ["N", 0.6667, 0.6667, 0.3661], ["N", 0.8333, 1.0, 0.3661], ["N", 0.6667, 0.1667, 0.3661], ["N", 0.8333, 0.5, 0.3661], ["N", 0.0, 0.8333, 0.3661], ["N", 1.0, 0.3333, 0.3661], ["H", 0.3333, 1.0, 0.3442], ["H", 0.1667, 0.1667, 0.3442], ["H", 0.3333, 0.5, 0.3442], ["H", 0.5, 0.8333, 0.3442], ["H", 0.6667, 0.6667, 0.3442], ["H", 0.6667, 0.1667, 0.3442], ["H", 0.8333, 0.5, 0.3442], ["H", 0.0, 0.8333, 0.3442], ["H", 1.0, 0.3333, 0.3442], ["Ga", 0.9968, 0.4953, 0.9978], ["Ga", 0.1685, 0.8339, 0.9985], ["Ga", 0.0032, 0.0033, 0.0014], ["Ga", 0.1647, 0.3327, 0.9992], ["Ga", 0.3307, 0.6594, 0.9963], ["Ga", 0.3356, 0.1652, 0.0019], ["Ga", 0.4989, 0.4973, 0.0019], ["Ga", 0.6618, 0.8267, 0.9977], ["Ga", 0.5005, 0.9974, 0.0013], ["Ga", 0.6682, 0.3322, 0.0024], ["Ga", 0.8377, 0.67, 0.0023], ["Ga", 0.8281, 0.1628, 0.998], ["N", 0.166, 0.6635, 0.0114], ["N", 0.3337, 0.9973, 0.0143], ["N", 0.1695, 0.1702, 0.0142], ["N", 0.3304, 0.4975, 0.0136], ["N", 0.495, 0.8262, 0.0128], ["N", 0.5004, 0.3314, 0.0151], ["N", 0.6674, 0.6669, 0.0142], ["N", 0.8296, 0.9959, 0.0121], ["N", 0.6655, 0.1634, 0.0148], ["N", 0.8378, 0.5022, 0.0147], ["N", 0.0048, 0.8371, 0.0145], ["N", 0.9962, 0.3283, 0.0128], ["Ga", 0.1669, 0.6659, 0.0543], ["Ga", 0.3332, 0.999, 0.0559], ["Ga", 0.1672, 0.1677, 0.056], ["Ga", 0.3323, 0.4999, 0.0554], ["Ga", 0.4989, 0.8311, 0.055], ["Ga", 0.5002, 0.3332, 0.0564], ["Ga", 0.6669, 0.6675, 0.0558], ["Ga", 0.832, 0.9993, 0.0548], ["Ga", 0.6668, 0.1659, 0.0561], ["Ga", 0.8349, 0.5004, 0.056], ["Ga", 0.0013, 0.834, 0.056], ["Ga", 0.9991, 0.3324, 0.0549], ["N", 0.0, 0.5, 0.0696], ["N", 0.1667, 0.8333, 0.0696], ["N", 0.0, 0.0, 0.0696], ["N", 0.1667, 0.3333, 0.0696], ["N", 0.3333, 0.6667, 0.0696], ["N", 0.3333, 0.1667, 0.0696], ["N", 0.5, 0.5, 0.0696], ["N", 0.6667, 0.8333, 0.0696], ["N", 0.5, 0.0, 0.0696], ["N", 0.6667, 0.3333, 0.0696], ["N", 0.8333, 0.6667, 0.0696], ["N", 0.8333, 0.1667, 0.0696], ["Ga", 0.0, 0.5, 0.1117], ["Ga", 0.1667, 0.8333, 0.1117], ["Ga", 0.0, 0.0, 0.1117], ["Ga", 0.1667, 0.3333, 0.1117], ["Ga", 0.3333, 0.6667, 0.1117], ["Ga", 0.3333, 0.1667, 0.1117], ["Ga", 0.5, 0.5, 0.1117], ["Ga", 0.6667, 0.8333, 0.1117], ["Ga", 0.5, 0.0, 0.1117], ["Ga", 0.6667, 0.3333, 0.1117], ["Ga", 0.8333, 0.6667, 0.1117], ["Ga", 0.8333, 0.1667, 0.1117], ["N", 0.1667, 0.6667, 0.1254], ["N", 0.3333, 1.0, 0.1254], ["N", 0.1667, 0.1667, 0.1254], ["N", 0.3333, 0.5, 0.1254], ["N", 0.5, 0.8333, 0.1254], ["N", 0.5, 0.3333, 0.1254], ["N", 0.6667, 0.6667, 0.1254], ["N", 0.8333, 1.0, 0.1254], ["N", 0.6667, 0.1667, 0.1254], ["N", 0.8333, 0.5, 0.1254], ["N", 0.0, 0.8333, 0.1254], ["N", 1.0, 0.3333, 0.1254], ["Ga", 0.1667, 0.6667, 0.1675], ["Ga", 0.3333, 1.0, 0.1675], ["Ga", 0.1667, 0.1667, 0.1675], ["Ga", 0.3333, 0.5, 0.1675], ["Ga", 0.5, 0.8333, 0.1675], ["Ga", 0.5, 0.3333, 0.1675], ["Ga", 0.6667, 0.6667, 0.1675], ["Ga", 0.8333, 1.0, 0.1675], ["Ga", 0.6667, 0.1667, 0.1675], ["Ga", 0.8333, 0.5, 0.1675], ["Ga", 0.0, 0.8333, 0.1675], ["Ga", 1.0, 0.3333, 0.1675], ["N", 0.0, 0.5, 0.1813], ["N", 0.1667, 0.8333, 0.1813], ["N", 0.0, 0.0, 0.1813], ["N", 0.1667, 0.3333, 0.1813], ["N", 0.3333, 0.6667, 0.1813], ["N", 0.3333, 0.1667, 0.1813], ["N", 0.5, 0.5, 0.1813], ["N", 0.6667, 0.8333, 0.1813], ["N", 0.5, 0.0, 0.1813], ["N", 0.6667, 0.3333, 0.1813], ["N", 0.8333, 0.6667, 0.1813], ["N", 0.8333, 0.1667, 0.1813], ["Ga", 0.0, 0.5, 0.2234], ["Ga", 0.1667, 0.8333, 0.2234], ["Ga", 0.0, 0.0, 0.2234], ["Ga", 0.1667, 0.3333, 0.2234], ["Ga", 0.3333, 0.6667, 0.2234], ["Ga", 0.3333, 0.1667, 0.2234], ["Ga", 0.5, 0.5, 0.2234], ["Ga", 0.6667, 0.8333, 0.2234], ["Ga", 0.5, 0.0, 0.2234], ["Ga", 0.6667, 0.3333, 0.2234], ["Ga", 0.8333, 0.6667, 0.2234], ["Ga", 0.8333, 0.1667, 0.2234], ["N", 0.1667, 0.6667, 0.2371], ["N", 0.3333, 1.0, 0.2371], ["N", 0.1667, 0.1667, 0.2371], ["N", 0.3333, 0.5, 0.2371], ["N", 0.5, 0.8333, 0.2371], ["N", 0.5, 0.3333, 0.2371], ["N", 0.6667, 0.6667, 0.2371], ["N", 0.8333, 1.0, 0.2371], ["N", 0.6667, 0.1667, 0.2371], ["N", 0.8333, 0.5, 0.2371], ["N", 0.0, 0.8333, 0.2371], ["N", 1.0, 0.3333, 0.2371], ["H", 0.3333, 1.0, 0.2591], ["H", 0.1667, 0.1667, 0.2591], ["H", 0.3333, 0.5, 0.2591], ["H", 0.5, 0.8333, 0.2591], ["H", 0.6667, 0.6667, 0.2591], ["H", 0.6667, 0.1667, 0.2591], ["H", 0.8333, 0.5, 0.2591], ["H", 0.0, 0.8333, 0.2591], ["H", 1.0, 0.3333, 0.2591], ["O", 0.0607, 0.7584, 0.794], ["O", 0.9797, 0.4663, 0.6398], ["O", 0.9544, 0.374, 0.905], ["O", 0.4116, 0.915, 0.9096], ["O", 0.7496, 0.2374, 0.6871], ["Sn", 0.6254, 0.4634, 0.828], ["O", 0.0224, 0.6756, 0.7408], ["O", 0.988, 0.4625, 0.9582], ["O", 0.3631, 0.1816, 0.6424], ["Sn", 0.3643, 0.0901, 0.83], ["Sn", 0.574, 0.3626, 0.8937], ["Sn", 0.7585, 0.8212, 0.7171], ["O", 0.9195, 0.9172, 0.7933], ["O", 0.1927, 0.8228, 0.6927], ["Sn", 0.7741, 0.0878, 0.774], ["O", 0.6663, 0.9273, 0.8023], ["Sn", 0.3576, 0.7611, 0.8787], ["Mg", 0.101, 0.9394, 0.7757], ["Sn", 0.1609, 0.7157, 0.8242], ["O", 0.989, 0.5131, 0.6925], ["O", 0.3883, 0.361, 0.7016], ["Sn", 0.4647, 0.5836, 0.9314], ["O", 0.6893, 0.3552, 0.9642], ["O", 0.1602, 0.3258, 0.9583], ["O", 0.5304, 0.8586, 0.8559], ["O", 0.0651, 0.5232, 0.8033], ["O", 0.27, 0.4305, 0.7843], ["Sn", 0.9483, 0.5594, 0.7755], ["O", 0.1486, 0.2842, 0.8423], ["Sn", 0.8271, 0.4831, 0.6663], ["O", 0.4329, 0.1428, 0.694], ["O", 0.1868, 0.0619, 0.8095], ["O", 0.133, 0.0607, 0.6878], ["O", 0.2592, 0.8739, 0.8558], ["O", 0.7816, 0.4578, 0.915], ["Sn", 0.3633, 0.9729, 0.67], ["O", 0.6015, 0.542, 0.9112], ["O", 0.5272, 0.043, 0.6412], ["O", 0.7164, 0.19, 0.8027], ["O", 0.9751, 0.9544, 0.8591], ["O", 0.1777, 0.9987, 0.9159], ["O", 0.9763, 0.1892, 0.7937], ["Sn", 0.1869, 0.1804, 0.9379], ["O", 0.6708, 0.4628, 0.6912], ["Sn", 0.8825, 0.0324, 0.8893], ["Sn", 0.1077, 0.8973, 0.8752], ["Sn", 0.0198, 0.0831, 0.8236], ["O", 0.3422, 0.7597, 0.745], ["O", 0.2869, 0.4662, 0.9053], ["O", 0.0385, 0.2973, 0.6909], ["O", 0.8627, 0.8893, 0.9163], ["O", 0.9787, 0.9683, 0.6417], ["Sn", 0.6442, 0.0378, 0.8372], ["O", 0.8163, 0.997, 0.6908], ["O", 0.9089, 0.1863, 0.7419], ["O", 0.8124, 0.3801, 0.7507], ["Sn", 0.467, 0.6929, 0.6701], ["Sn", 0.7846, 0.2926, 0.9352], ["O", 0.755, 0.4786, 0.7943], ["O", 0.7218, 0.908, 0.7512], ["O", 0.7312, 0.0673, 0.905], ["O", 0.3321, 0.1579, 0.9619], ["Sn", 0.04, 0.8582, 0.6709], ["O", 0.848, 0.6869, 0.9628], ["O", 0.4986, 0.7449, 0.907], ["O", 0.5082, 0.3164, 0.7468], ["Sn", 0.2621, 0.2936, 0.8761], ["Sn", 0.1399, 0.4822, 0.9303], ["Mg", 0.1947, 0.4572, 0.8191], ["Sn", 0.9455, 0.5496, 0.8871], ["O", 0.8439, 0.0835, 0.8494], ["O", 0.3058, 0.633, 0.6407], ["O", 0.6169, 0.7998, 0.9586], ["O", 0.2713, 0.0048, 0.7488], ["O", 0.26, 0.1072, 0.8643], ["O", 0.0793, 0.1846, 0.9021], ["O", 0.8501, 0.139, 0.642], ["Sn", 0.3966, 0.9374, 0.7621], ["O", 0.5759, 0.673, 0.7012], ["O", 0.3597, 0.9276, 0.8042], ["O", 0.8945, 0.7783, 0.7003], ["O", 0.7064, 0.6696, 0.7499], ["O", 0.562, 0.2011, 0.9171], ["O", 0.4894, 0.8904, 0.6853], ["Sn", 0.7172, 0.7788, 0.7865], ["O", 0.4647, 0.3832, 0.8591], ["O", 0.1651, 0.6328, 0.9003], ["O", 0.6254, 0.6347, 0.8165], ["O", 0.9, 0.6724, 0.6449], ["Sn", 0.1166, 0.3069, 0.7606], ["O", 0.2742, 0.5929, 0.6932], ["Sn", 0.5899, 0.926, 0.9315], ["O", 0.5125, 0.4946, 0.9632], ["Sn", 0.0109, 0.1285, 0.6691], ["O", 0.5901, 0.0921, 0.7547], ["O", 0.3151, 0.6141, 0.9562], ["O", 0.4987, 0.274, 0.8072], ["Sn", 0.8992, 0.3276, 0.7173], ["O", 0.085, 0.458, 0.7398], ["O", 0.4919, 0.9911, 0.9612], ["Sn", 0.3661, 0.031, 0.9351], ["Sn", 0.1713, 0.661, 0.7208], ["O", 0.5363, 0.1269, 0.8511], ["O", 0.9917, 0.7413, 0.9038], ["O", 0.3593, 0.2767, 0.9113], ["Sn", 0.4912, 0.3417, 0.6676], ["O", 0.7281, 0.4449, 0.862], ["O", 0.1712, 0.8543, 0.9591], ["O", 0.1967, 0.8881, 0.6412], ["O", 0.0313, 0.0206, 0.9619], ["Mg", 0.5728, 0.4994, 0.7248], ["Sn", 0.6814, 0.0412, 0.6685], ["Sn", 0.1325, 0.4652, 0.6641], ["O", 0.0019, 0.6721, 0.8523], ["Mg", 0.6941, 0.5203, 0.9462], ["O", 0.2633, 0.6305, 0.8437], ["Sn", 0.6294, 0.2835, 0.7743], ["Sn", 0.3215, 0.1818, 0.7251], ["O", 0.7883, 0.1434, 0.959], ["Sn", 0.9917, 0.844, 0.9395], ["O", 0.1488, 0.3121, 0.642], ["O", 0.6266, 0.8392, 0.6444], ["O", 0.1548, 0.1618, 0.7456], ["O", 0.6644, 0.3661, 0.6403], ["O", 0.4881, 0.5083, 0.6457]]}, "structure_after_r2scan": {"lattice_angstrom": [[9.567, 5.524, 0.0], [-9.567, 5.524, 0.0], [0.0, 0.0, 46.509]], "sites_fractional": [["Ga", 0.9972, 0.4973, 0.6009], ["Ga", 0.1715, 0.8395, 0.6026], ["Ga", 0.9975, 0.9955, 0.6021], ["Ga", 0.1666, 0.3285, 0.6025], ["Ga", 0.3294, 0.6628, 0.6017], ["Ga", 0.3362, 0.1699, 0.6033], ["Ga", 0.4985, 0.5009, 0.6059], ["Ga", 0.6629, 0.8325, 0.6054], ["Ga", 0.5022, 0.0035, 0.6025], ["Ga", 0.6652, 0.3349, 0.6019], ["Ga", 0.8403, 0.6685, 0.6045], ["Ga", 0.8368, 0.1648, 0.6034], ["N", 0.1648, 0.6681, 0.5895], ["N", 0.3375, 0.004, 0.5888], ["N", 0.1651, 0.1625, 0.5893], ["N", 0.3329, 0.4971, 0.5893], ["N", 0.4972, 0.8324, 0.5897], ["N", 0.5005, 0.3384, 0.589], ["N", 0.6695, 0.6676, 0.5922], ["N", 0.8296, 0.9949, 0.5894], ["N", 0.6714, 0.1694, 0.5898], ["N", 0.833, 0.5013, 0.5888], ["N", 0.0023, 0.8323, 0.5891], ["N", 0.0008, 0.3312, 0.5888], ["Ga", 0.1666, 0.6674, 0.5473], ["Ga", 0.3341, 0.001, 0.5472], ["Ga", 0.1667, 0.1661, 0.5475], ["Ga", 0.3338, 0.4991, 0.5475], ["Ga", 0.5002, 0.8335, 0.5477], ["Ga", 0.4997, 0.3346, 0.5476], ["Ga", 0.667, 0.6667, 0.5488], ["Ga", 0.8323, 0.9988, 0.5476], ["Ga", 0.6677, 0.1672, 0.5476], ["Ga", 0.833, 0.5006, 0.5472], ["Ga", 0.0, 0.8329, 0.5473], ["Ga", 0.0, 0.3324, 0.5472], ["N", 0.0, 0.5, 0.5337], ["N", 0.1667, 0.8333, 0.5337], ["N", 0.0, 0.0, 0.5337], ["N", 0.1667, 0.3333, 0.5337], ["N", 0.3333, 0.6667, 0.5337], ["N", 0.3333, 0.1667, 0.5337], ["N", 0.5, 0.5, 0.5337], ["N", 0.6667, 0.8333, 0.5337], ["N", 0.5, 0.0, 0.5337], ["N", 0.6667, 0.3333, 0.5337], ["N", 0.8333, 0.6667, 0.5337], ["N", 0.8333, 0.1667, 0.5337], ["Ga", 0.0, 0.5, 0.4916], ["Ga", 0.1667, 0.8333, 0.4916], ["Ga", 0.0, 0.0, 0.4916], ["Ga", 0.1667, 0.3333, 0.4916], ["Ga", 0.3333, 0.6667, 0.4916], ["Ga", 0.3333, 0.1667, 0.4916], ["Ga", 0.5, 0.5, 0.4916], ["Ga", 0.6667, 0.8333, 0.4916], ["Ga", 0.5, 0.0, 0.4916], ["Ga", 0.6667, 0.3333, 0.4916], ["Ga", 0.8333, 0.6667, 0.4916], ["Ga", 0.8333, 0.1667, 0.4916], ["N", 0.1667, 0.6667, 0.4778], ["N", 0.3333, 1.0, 0.4778], ["N", 0.1667, 0.1667, 0.4778], ["N", 0.3333, 0.5, 0.4778], ["N", 0.5, 0.8333, 0.4778], ["N", 0.5, 0.3333, 0.4778], ["N", 0.6667, 0.6667, 0.4778], ["N", 0.8333, 1.0, 0.4778], ["N", 0.6667, 0.1667, 0.4778], ["N", 0.8333, 0.5, 0.4778], ["N", 0.0, 0.8333, 0.4778], ["N", 1.0, 0.3333, 0.4778], ["Ga", 0.1667, 0.6667, 0.4357], ["Ga", 0.3333, 1.0, 0.4357], ["Ga", 0.1667, 0.1667, 0.4357], ["Ga", 0.3333, 0.5, 0.4357], ["Ga", 0.5, 0.8333, 0.4357], ["Ga", 0.5, 0.3333, 0.4357], ["Ga", 0.6667, 0.6667, 0.4357], ["Ga", 0.8333, 1.0, 0.4357], ["Ga", 0.6667, 0.1667, 0.4357], ["Ga", 0.8333, 0.5, 0.4357], ["Ga", 0.0, 0.8333, 0.4357], ["Ga", 1.0, 0.3333, 0.4357], ["N", 0.0, 0.5, 0.422], ["N", 0.1667, 0.8333, 0.422], ["N", 0.0, 0.0, 0.422], ["N", 0.1667, 0.3333, 0.422], ["N", 0.3333, 0.6667, 0.422], ["N", 0.3333, 0.1667, 0.422], ["N", 0.5, 0.5, 0.422], ["N", 0.6667, 0.8333, 0.422], ["N", 0.5, 0.0, 0.422], ["N", 0.6667, 0.3333, 0.422], ["N", 0.8333, 0.6667, 0.422], ["N", 0.8333, 0.1667, 0.422], ["Ga", 0.0, 0.5, 0.3799], ["Ga", 0.1667, 0.8333, 0.3799], ["Ga", 0.0, 0.0, 0.3799], ["Ga", 0.1667, 0.3333, 0.3799], ["Ga", 0.3333, 0.6667, 0.3799], ["Ga", 0.3333, 0.1667, 0.3799], ["Ga", 0.5, 0.5, 0.3799], ["Ga", 0.6667, 0.8333, 0.3799], ["Ga", 0.5, 0.0, 0.3799], ["Ga", 0.6667, 0.3333, 0.3799], ["Ga", 0.8333, 0.6667, 0.3799], ["Ga", 0.8333, 0.1667, 0.3799], ["N", 0.1667, 0.6667, 0.3661], ["N", 0.3333, 1.0, 0.3661], ["N", 0.1667, 0.1667, 0.3661], ["N", 0.3333, 0.5, 0.3661], ["N", 0.5, 0.8333, 0.3661], ["N", 0.5, 0.3333, 0.3661], ["N", 0.6667, 0.6667, 0.3661], ["N", 0.8333, 1.0, 0.3661], ["N", 0.6667, 0.1667, 0.3661], ["N", 0.8333, 0.5, 0.3661], ["N", 0.0, 0.8333, 0.3661], ["N", 1.0, 0.3333, 0.3661], ["H", 0.3333, 1.0, 0.3442], ["H", 0.1667, 0.1667, 0.3442], ["H", 0.3333, 0.5, 0.3442], ["H", 0.5, 0.8333, 0.3442], ["H", 0.6667, 0.6667, 0.3442], ["H", 0.6667, 0.1667, 0.3442], ["H", 0.8333, 0.5, 0.3442], ["H", 0.0, 0.8333, 0.3442], ["H", 1.0, 0.3333, 0.3442], ["Ga", 0.9982, 0.4993, 0.9987], ["Ga", 0.1683, 0.8357, 0.9987], ["Ga", 0.0019, 0.0043, 0.0015], ["Ga", 0.1646, 0.3341, 0.0003], ["Ga", 0.3311, 0.6613, 0.9973], ["Ga", 0.3354, 0.1676, 0.0021], ["Ga", 0.4994, 0.4992, 0.0019], ["Ga", 0.6616, 0.8295, 0.9978], ["Ga", 0.5007, 0.9996, 0.0016], ["Ga", 0.6686, 0.3338, 0.002], ["Ga", 0.8366, 0.6708, 0.002], ["Ga", 0.8293, 0.1671, 0.9985], ["N", 0.1677, 0.6673, 0.0119], ["N", 0.3337, 0.9996, 0.0142], ["N", 0.1688, 0.1706, 0.0144], ["N", 0.3313, 0.499, 0.0139], ["N", 0.4956, 0.8288, 0.013], ["N", 0.501, 0.3333, 0.015], ["N", 0.6676, 0.6692, 0.0141], ["N", 0.8296, 0.9984, 0.0122], ["N", 0.6655, 0.1655, 0.0148], ["N", 0.8369, 0.5037, 0.0145], ["N", 0.0039, 0.8378, 0.0142], ["N", 0.9973, 0.3317, 0.0134], ["Ga", 0.1671, 0.6667, 0.0546], ["Ga", 0.3332, 0.9994, 0.056], ["Ga", 0.1671, 0.1678, 0.0562], ["Ga", 0.3327, 0.5002, 0.0557], ["Ga", 0.499, 0.8318, 0.0552], ["Ga", 0.5004, 0.3335, 0.0564], ["Ga", 0.6671, 0.6678, 0.0558], ["Ga", 0.8318, 0.9996, 0.0549], ["Ga", 0.6668, 0.1665, 0.0562], ["Ga", 0.8346, 0.5007, 0.056], ["Ga", 0.0011, 0.834, 0.0559], ["Ga", 0.9992, 0.333, 0.0553], ["N", 0.0, 0.5, 0.0696], ["N", 0.1667, 0.8333, 0.0696], ["N", 0.0, 0.0, 0.0696], ["N", 0.1667, 0.3333, 0.0696], ["N", 0.3333, 0.6667, 0.0696], ["N", 0.3333, 0.1667, 0.0696], ["N", 0.5, 0.5, 0.0696], ["N", 0.6667, 0.8333, 0.0696], ["N", 0.5, 0.0, 0.0696], ["N", 0.6667, 0.3333, 0.0696], ["N", 0.8333, 0.6667, 0.0696], ["N", 0.8333, 0.1667, 0.0696], ["Ga", 0.0, 0.5, 0.1117], ["Ga", 0.1667, 0.8333, 0.1117], ["Ga", 0.0, 0.0, 0.1117], ["Ga", 0.1667, 0.3333, 0.1117], ["Ga", 0.3333, 0.6667, 0.1117], ["Ga", 0.3333, 0.1667, 0.1117], ["Ga", 0.5, 0.5, 0.1117], ["Ga", 0.6667, 0.8333, 0.1117], ["Ga", 0.5, 0.0, 0.1117], ["Ga", 0.6667, 0.3333, 0.1117], ["Ga", 0.8333, 0.6667, 0.1117], ["Ga", 0.8333, 0.1667, 0.1117], ["N", 0.1667, 0.6667, 0.1254], ["N", 0.3333, 1.0, 0.1254], ["N", 0.1667, 0.1667, 0.1254], ["N", 0.3333, 0.5, 0.1254], ["N", 0.5, 0.8333, 0.1254], ["N", 0.5, 0.3333, 0.1254], ["N", 0.6667, 0.6667, 0.1254], ["N", 0.8333, 1.0, 0.1254], ["N", 0.6667, 0.1667, 0.1254], ["N", 0.8333, 0.5, 0.1254], ["N", 0.0, 0.8333, 0.1254], ["N", 1.0, 0.3333, 0.1254], ["Ga", 0.1667, 0.6667, 0.1675], ["Ga", 0.3333, 1.0, 0.1675], ["Ga", 0.1667, 0.1667, 0.1675], ["Ga", 0.3333, 0.5, 0.1675], ["Ga", 0.5, 0.8333, 0.1675], ["Ga", 0.5, 0.3333, 0.1675], ["Ga", 0.6667, 0.6667, 0.1675], ["Ga", 0.8333, 1.0, 0.1675], ["Ga", 0.6667, 0.1667, 0.1675], ["Ga", 0.8333, 0.5, 0.1675], ["Ga", 0.0, 0.8333, 0.1675], ["Ga", 1.0, 0.3333, 0.1675], ["N", 0.0, 0.5, 0.1813], ["N", 0.1667, 0.8333, 0.1813], ["N", 0.0, 0.0, 0.1813], ["N", 0.1667, 0.3333, 0.1813], ["N", 0.3333, 0.6667, 0.1813], ["N", 0.3333, 0.1667, 0.1813], ["N", 0.5, 0.5, 0.1813], ["N", 0.6667, 0.8333, 0.1813], ["N", 0.5, 0.0, 0.1813], ["N", 0.6667, 0.3333, 0.1813], ["N", 0.8333, 0.6667, 0.1813], ["N", 0.8333, 0.1667, 0.1813], ["Ga", 0.0, 0.5, 0.2234], ["Ga", 0.1667, 0.8333, 0.2234], ["Ga", 0.0, 0.0, 0.2234], ["Ga", 0.1667, 0.3333, 0.2234], ["Ga", 0.3333, 0.6667, 0.2234], ["Ga", 0.3333, 0.1667, 0.2234], ["Ga", 0.5, 0.5, 0.2234], ["Ga", 0.6667, 0.8333, 0.2234], ["Ga", 0.5, 0.0, 0.2234], ["Ga", 0.6667, 0.3333, 0.2234], ["Ga", 0.8333, 0.6667, 0.2234], ["Ga", 0.8333, 0.1667, 0.2234], ["N", 0.1667, 0.6667, 0.2371], ["N", 0.3333, 1.0, 0.2371], ["N", 0.1667, 0.1667, 0.2371], ["N", 0.3333, 0.5, 0.2371], ["N", 0.5, 0.8333, 0.2371], ["N", 0.5, 0.3333, 0.2371], ["N", 0.6667, 0.6667, 0.2371], ["N", 0.8333, 1.0, 0.2371], ["N", 0.6667, 0.1667, 0.2371], ["N", 0.8333, 0.5, 0.2371], ["N", 0.0, 0.8333, 0.2371], ["N", 1.0, 0.3333, 0.2371], ["H", 0.3333, 1.0, 0.2591], ["H", 0.1667, 0.1667, 0.2591], ["H", 0.3333, 0.5, 0.2591], ["H", 0.5, 0.8333, 0.2591], ["H", 0.6667, 0.6667, 0.2591], ["H", 0.6667, 0.1667, 0.2591], ["H", 0.8333, 0.5, 0.2591], ["H", 0.0, 0.8333, 0.2591], ["H", 1.0, 0.3333, 0.2591], ["O", 0.0267, 0.7407, 0.7976], ["O", 0.9751, 0.4701, 0.6404], ["O", 0.9537, 0.3689, 0.9078], ["O", 0.4006, 0.9119, 0.9097], ["O", 0.7231, 0.2036, 0.6897], ["Sn", 0.5964, 0.4509, 0.8267], ["O", 0.0185, 0.6737, 0.7433], ["O", 0.9939, 0.4793, 0.9594], ["O", 0.3501, 0.1872, 0.6417], ["Sn", 0.346, 0.0793, 0.8281], ["Sn", 0.5565, 0.3593, 0.8923], ["Sn", 0.7526, 0.8074, 0.7167], ["O", 0.9025, 0.9059, 0.7943], ["O", 0.1798, 0.8069, 0.6933], ["Sn", 0.7563, 0.0748, 0.7732], ["O", 0.6499, 0.9163, 0.8019], ["Sn", 0.3461, 0.7565, 0.8788], ["Mg", 0.0815, 0.9208, 0.7768], ["Sn", 0.1297, 0.6916, 0.8259], ["O", 0.9671, 0.5016, 0.6936], ["O", 0.3775, 0.3499, 0.7011], ["Sn", 0.4607, 0.5818, 0.9315], ["O", 0.6871, 0.3539, 0.9636], ["O", 0.1571, 0.3256, 0.9594], ["O", 0.5192, 0.8528, 0.8564], ["O", 0.0561, 0.5149, 0.8007], ["O", 0.254, 0.4151, 0.7849], ["Sn", 0.9268, 0.5487, 0.776], ["O", 0.127, 0.2759, 0.8428], ["Sn", 0.8219, 0.4957, 0.6663], ["O", 0.4128, 0.1236, 0.6934], ["O", 0.1668, 0.0515, 0.8095], ["O", 0.1213, 0.0542, 0.6895], ["O", 0.225, 0.8544, 0.8561], ["O", 0.7752, 0.4525, 0.913], ["Sn", 0.3564, 0.9497, 0.6717], ["O", 0.5954, 0.54, 0.9108], ["O", 0.5171, 0.0293, 0.6422], ["O", 0.7009, 0.18, 0.8021], ["O", 0.9648, 0.9546, 0.8596], ["O", 0.1745, 0.0029, 0.9166], ["O", 0.9575, 0.1782, 0.7935], ["Sn", 0.1817, 0.1815, 0.9383], ["O", 0.6606, 0.4533, 0.6918], ["Sn", 0.8718, 0.0333, 0.8897], ["Sn", 0.1077, 0.9175, 0.8766], ["Sn", 0.0028, 0.0762, 0.8233], ["O", 0.3275, 0.747, 0.7453], ["O", 0.2783, 0.4638, 0.9066], ["O", 0.0229, 0.2893, 0.6906], ["O", 0.8573, 0.8899, 0.9161], ["O", 0.9813, 0.9696, 0.6417], ["Sn", 0.6277, 0.0287, 0.8361], ["O", 0.811, 0.9822, 0.6907], ["O", 0.8922, 0.1752, 0.7419], ["O", 0.7969, 0.3698, 0.7505], ["Sn", 0.4595, 0.6751, 0.6695], ["Sn", 0.7692, 0.2811, 0.9337], ["O", 0.7324, 0.4647, 0.794], ["O", 0.7121, 0.8957, 0.7506], ["O", 0.723, 0.0703, 0.907], ["O", 0.3285, 0.1604, 0.962], ["Sn", 0.038, 0.8577, 0.6708], ["O", 0.8457, 0.6854, 0.9621], ["O", 0.4894, 0.7414, 0.9071], ["O", 0.4909, 0.2997, 0.7461], ["Sn", 0.2485, 0.2968, 0.876], ["Sn", 0.1374, 0.48, 0.9332], ["Mg", 0.1803, 0.4487, 0.8189], ["Sn", 0.9555, 0.5488, 0.8908], ["O", 0.8253, 0.0766, 0.8501], ["O", 0.2992, 0.6283, 0.6409], ["O", 0.6141, 0.802, 0.9588], ["O", 0.2513, 0.9922, 0.7488], ["O", 0.2568, 0.1124, 0.8636], ["O", 0.0704, 0.1806, 0.9024], ["O", 0.8417, 0.1315, 0.6425], ["Sn", 0.3766, 0.9245, 0.7617], ["O", 0.5666, 0.6611, 0.7018], ["O", 0.3367, 0.916, 0.8034], ["O", 0.8857, 0.7621, 0.6986], ["O", 0.7028, 0.6585, 0.7498], ["O", 0.5506, 0.2005, 0.9168], ["O", 0.4808, 0.8706, 0.6861], ["Sn", 0.7033, 0.7688, 0.7857], ["O", 0.4419, 0.3943, 0.8586], ["O", 0.1639, 0.6333, 0.9034], ["O", 0.6019, 0.6234, 0.8145], ["O", 0.895, 0.6763, 0.644], ["Sn", 0.1003, 0.2972, 0.7606], ["O", 0.2613, 0.5805, 0.6934], ["Sn", 0.5768, 0.9191, 0.9314], ["O", 0.5125, 0.4959, 0.9632], ["Sn", 0.0021, 0.1232, 0.6691], ["O", 0.5718, 0.0766, 0.7549], ["O", 0.3163, 0.6152, 0.9573], ["O", 0.4765, 0.2606, 0.8061], ["Sn", 0.8794, 0.3134, 0.7168], ["O", 0.0688, 0.4443, 0.7392], ["O", 0.4912, 0.9953, 0.9613], ["Sn", 0.3611, 0.031, 0.9357], ["Sn", 0.1554, 0.6446, 0.7215], ["O", 0.5108, 0.106, 0.8502], ["O", 0.9912, 0.7465, 0.902], ["O", 0.3495, 0.2761, 0.9107], ["Sn", 0.4835, 0.3333, 0.6675], ["O", 0.6877, 0.416, 0.8592], ["O", 0.1699, 0.8579, 0.9591], ["O", 0.1948, 0.8831, 0.6419], ["O", 0.0276, 0.0198, 0.9619], ["Mg", 0.5596, 0.4863, 0.7252], ["Sn", 0.6724, 0.0234, 0.6687], ["Sn", 0.1218, 0.4581, 0.6639], ["O", 0.9633, 0.5989, 0.8513], ["Mg", 0.6921, 0.5178, 0.945], ["O", 0.2481, 0.6213, 0.8448], ["Sn", 0.6127, 0.2708, 0.7738], ["Sn", 0.3018, 0.167, 0.7239], ["O", 0.7947, 0.1528, 0.9597], ["Sn", 0.9872, 0.8436, 0.9392], ["O", 0.141, 0.3078, 0.6423], ["O", 0.6212, 0.8292, 0.6446], ["O", 0.1421, 0.1567, 0.7453], ["O", 0.6619, 0.3655, 0.6408], ["O", 0.4841, 0.5079, 0.6463]]}, "definitions": "The barrier for holes is the channel's valence edge less the insulator's, and that for electrons is the insulator's conduction edge less the channel's. By our own rule, the glass's valence edge passes over one filled level for every 20 anions, which in oxides usually puts it 0.2 to 0.7 eV under the highest, and with nitrogen can put it further. Its conduction edge passes over up to as many empty levels that are spread over fewer than ten atoms.", "run_times": ["r²SCAN and HSE06 on the channel's crystal (4 atoms): 11 s on 16 vCPUs (Intel Xeon).", "melt, quench and vibrations of the glass with PET-MAD, 6 runs (113 atoms): 1,860 to 3,031 s each on 4 vCPUs (AMD EPYC).", "r²SCAN relaxation of the glass in the DFT code, 5 runs (113 atoms): 324 to 1,145 s each on 16 vCPUs (Intel Xeon).", "levels of the glass in the DFT code, once with HSE06 and twice with dielectric-dependent PBE0, 5 runs (113 atoms): 511 to 1,048 s each on 16 vCPUs (Intel Xeon).", "r²SCAN relaxation of the glass in the DFT code, with no result: 767 s on 16 vCPUs (Intel Xeon).", "melt and quench of the insulator on the channel with PET-MAD, 10 runs (293 atoms): 598 to 2,781 s each on 16 vCPUs (AMD EPYC, Intel Xeon).", "r²SCAN relaxation of the stack in the DFT code, 10 runs (383 atoms): 411 to 1,651 s each on 16 vCPUs (Intel Xeon)."]}